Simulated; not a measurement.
{"material": "amorphous SiO₂/largely crystalline HfO₂ with an oxide layer of 50% La and 50% Sr", "family": "dipole layers between amorphous silica and largely crystalline hafnia", "design": {"dopant": "La", "codopant": "Sr", "share": 50}, "added_cations_1e14_per_cm2": {"La": 3.63, "Sr": 3.63}, "method": "Learned potentials made this structure. NEP89 quenched the two films, and PET-MAD relaxed them, and then, with every mass set to 25 u, melted the middle of the stack at 5000 K, held it at 3200 K for 4.5 ps, cooled it to 1400 K in 9 ps and then to 100 K, and relaxed it. r²SCAN at 500 eV (PAW, Γ point, dipole correction) then relaxed it for up to 12 steps, towards 0.12 eV/Å. Atoms tagged 0 stayed where the potentials put them, and those tagged 2 moved as one body. The undoped stacks' and crystalline oxides' values were calculated beforehand in the DFT code, with the same PAW files. A threshold shift is the vacuum step of a blank, which is the same stack with a layer of HfO₂, less this stack's.", "check_against_measurements": "This method missed its check: for six elements, differences between mean shifts were 0.32 V off, where 0.25 was allowed and predicting no change gives 0.44. That supports a large change's direction, and not its size. The other quantities are unchecked. Measured with Sr alone, in other stacks: the most negative of five caps of unknown dose (Kirsch et al., Applied Physics Letters, 2008), whose shifts were 0.25 to 0.6 V in size (Sivasubramani et al., VLSI Symposium 2007).", "limits": "There is no silicon channel, gate metal or fixed charge, and the layer was put at the interface by hand. The potentials have no explicit long-range electrostatics. PET-MAD's energies favour large dipoles more than r²SCAN's do, so it probably exaggerates differences between layers. The slab's free faces can set its gap. The melt's height is fixed by an assumed volume for each oxide, which the added thickness mostly repeats.", "note": "This is one small glass. Its step scatters from glass to glass by 0.6 to 1.2 V, depending on the layer, so only the mean of many is a prediction. A state's shares are as the DFT code divides it among the atoms, and another division would give other shares.", "zero_of_the_shifts": "The blank only adds HfO₂ to HfO₂, which should shift nothing, yet its vacuum step lies 0.26 ± 0.05 V from that of the stack with no layer, for an unknown cause. So the zero of these shifts is unsure by about that much, and those from the blank were mostly more negative than the measured ones.", "threshold_shift_of_all_cells_V": {"mean": -0.976, "standard_error": 0.083, "cells": 127, "mean_from_the_stack_with_no_layer": -0.716}, "r2SCAN": {"vacuum_step_hafnia_less_silica_eV": 0.841, "slab_gap_eV": 2.947, "highest_filled_state_shares": {"O": 0.96, "Si": 0.0, "Hf": 0.02, "Sr": 0.01, "La": 0.01}, "lowest_empty_state_shares": {"O": 0.67, "Si": 0.29, "Hf": 0.0, "Sr": 0.04, "La": 0.0}, "threshold_shift_V": -1.816, "largest_force_left_eV_per_angstrom": 0.436, "dopants": {"La": {"effective_coordination_number": 5.23, "oxygen_bond_angstrom": 2.402, "share_of_its_oxygens_on_Si": 0.39, "share_of_its_oxygens_on_Hf": 0.78}, "Sr": {"effective_coordination_number": 5.26, "oxygen_bond_angstrom": 2.512, "share_of_its_oxygens_on_Si": 0.58, "share_of_its_oxygens_on_Hf": 0.58}}, "Si_O_Si_bridges": 42, "oxygens_on_one_Si": 12, "O_O_bonds": 0}, "structure_from_the_learned_potentials": {"cell_angstrom": [10.5, 10.5, 29.0], "elements": "O O O O O O Si O Si Si Si O O O O O Si Si Si O O O O O O Si Si Si O O O Si O O O O Si O O O O Si O O O O Si Si O O Si Si O O Si O O O O O Si Si Si Si O O O Si O O O Si O O Hf O O Hf O Hf O O O Hf O Hf O O O O Hf O Hf Hf Hf Hf O O O O O O Hf O O O Hf O Hf O O O O Hf O O Hf Hf O O O Hf O O Hf O Hf O O O Hf Hf O O O Hf Hf O O O O Hf O O O Sr O O Sr O O La O O O O Sr La La O Sr La", "tags": "101110011011010001010010011000100001011110010000100011110011111001010101211122122221221112212111211211222111121122221212211221122111221221112221111111111111111111", "positions_angstrom": [[7.925, 2.844, 9.726], [5.072, 6.774, 6.366], [3.752, 2.934, 12.938], [7.301, 5.652, 9.886], [0.594, 8.488, 12.328], [7.881, 7.636, 6.028], [1.552, 8.604, 6.371], [3.645, 6.161, 10.818], [2.914, 5.376, 9.544], [4.148, 9.952, 6.203], [7.917, 9.784, 11.134], [4.943, 7.362, 12.748], [2.979, 3.093, 6.273], [2.532, 1.502, 14.923], [3.766, 5.393, 8.095], [9.77, 1.144, 8.46], [4.413, 2.364, 6.504], [4.326, 7.538, 11.306], [8.202, 1.289, 8.864], [2.918, 3.905, 10.144], [1.189, 4.68, 7.855], [5.832, 3.13, 6.196], [3.327, 8.808, 11.194], [2.469, 7.542, 7.235], [9.342, 5.638, 5.307], [0.566, 7.382, 13.576], [3.144, 10.369, 11.527], [9.357, 4.074, 5.754], [6.7, 7.83, 8.22], [0.802, 9.751, 7.234], [1.483, 6.252, 9.631], [0.252, 5.694, 8.716], [4.373, 0.968, 5.656], [9.897, 6.681, 7.715], [2.63, 5.498, 5.772], [9.387, 10.305, 11.592], [3.447, 0.871, 8.657], [8.466, 4.357, 11.916], [0.589, 9.722, 9.746], [3.969, 0.309, 12.816], [10.015, 6.281, 12.955], [7.42, 2.819, 6.476], [1.883, 1.278, 8.474], [5.136, 6.642, 17.508], [0.444, 3.66, 5.666], [4.423, 2.023, 8.093], [1.805, 4.212, 6.398], [0.62, 0.262, 8.474], [6.897, 10.123, 12.318], [3.784, 10.035, 7.796], [9.432, 7.019, 6.175], [6.34, 7.835, 6.642], [1.603, 0.286, 11.782], [9.784, 4.846, 9.675], [6.963, 7.284, 9.73], [5.047, 6.079, 14.978], [8.34, 2.939, 5.068], [7.462, 1.465, 7.409], [5.54, 7.734, 10.308], [3.784, 0.723, 10.246], [3.749, 1.621, 13.875], [9.32, 4.827, 13.334], [5.453, 7.456, 14.276], [3.541, 6.37, 6.821], [8.438, 3.956, 7.152], [8.016, 8.241, 10.55], [2.795, 9.296, 5.498], [8.364, 4.39, 10.294], [5.598, 9.187, 6.078], [7.524, 0.188, 9.789], [0.24, 7.899, 5.632], [0.39, 9.758, 11.379], [7.739, 3.07, 21.914], [2.73, 9.535, 17.387], [1.463, 6.417, 19.915], [0.094, 3.867, 13.611], [7.738, 10.071, 21.914], [3.9, 1.316, 22.411], [6.85, 2.703, 16.479], [1.235, 6.565, 23.506], [7.783, 1.318, 23.871], [10.267, 6.567, 22.112], [10.266, 3.067, 22.114], [8.345, 1.58, 17.029], [2.53, 4.816, 23.882], [1.235, 3.065, 23.507], [1.26, 8.792, 19.786], [3.174, 1.231, 20.011], [9.822, 1.462, 15.688], [7.782, 4.817, 23.869], [6.49, 3.064, 23.501], [9.662, 1.282, 20.363], [9.152, 4.816, 22.398], [6.468, 3.176, 20.04], [4.87, 6.564, 19.452], [6.656, 10.052, 19.949], [0.089, 1.315, 23.927], [6.511, 5.284, 19.661], [7.931, 2.629, 18.926], [5.343, 1.314, 23.932], [4.927, 3.122, 18.81], [5.113, 10.066, 18.659], [1.236, 10.064, 23.507], [0.088, 4.816, 23.928], [2.489, 6.569, 21.925], [3.806, 4.95, 20.337], [9.919, 3.123, 19.463], [10.071, 8.88, 17.487], [2.986, 3.186, 19.468], [10.265, 10.065, 22.115], [0.06, 8.05, 14.994], [6.114, 1.302, 20.59], [5.013, 10.065, 22.119], [6.489, 6.564, 23.5], [2.53, 1.319, 23.883], [5.342, 8.314, 23.932], [3.057, 9.787, 19.352], [9.153, 1.316, 22.399], [5.162, 1.34, 14.642], [2.488, 3.07, 21.924], [7.74, 6.569, 21.914], [10.103, 9.94, 19.332], [2.807, 6.633, 18.587], [2.53, 8.318, 23.88], [3.902, 8.315, 22.409], [6.54, 7.893, 19.594], [8.196, 6.57, 19.653], [5.342, 4.815, 23.932], [7.782, 8.317, 23.868], [2.522, 2.95, 17.59], [10.022, 7.006, 16.879], [6.236, 10.13, 14.25], [0.088, 8.314, 23.929], [5.014, 3.065, 22.119], [8.127, 6.553, 17.487], [6.49, 10.064, 23.501], [9.153, 8.315, 22.398], [8.969, 8.393, 20.312], [8.36, 4.974, 14.615], [0.348, 0.851, 18.141], [5.014, 6.564, 22.117], [3.9, 4.815, 22.41], [2.488, 10.071, 21.924], [1.177, 4.32, 19.74], [3.966, 8.248, 20.33], [4.546, 1.479, 17.043], [2.034, 6.761, 13.796], [6.94, 8.068, 14.437], [2.07, 4.678, 12.478], [4.705, 8.796, 14.974], [9.024, 4.746, 20.322], [3.095, 7.09, 16.298], [7.295, 0.08, 15.792], [1.04, 5.824, 16.434], [10.271, 6.566, 18.886], [9.712, 3.395, 17.513], [6.687, 8.59, 17.111], [0.839, 3.386, 15.952], [6.768, 4.914, 16.298], [8.011, 10.426, 18.521], [4.948, 2.916, 10.861], [0.878, 10.329, 16.06]]}, "structure_after_r2SCAN": {"cell_angstrom": [10.5, 10.5, 29.0], "elements": "O O O O O O Si O Si Si Si O O O O O Si Si Si O O O O O O Si Si Si O O O Si O O O O Si O O O O Si O O O O Si Si O O Si Si O O Si O O O O O Si Si Si Si O O O Si O O O Si O O Hf O O Hf O Hf O O O Hf O Hf O O O O Hf O Hf Hf Hf Hf O O O O O O Hf O O O Hf O Hf O O O O Hf O O Hf Hf O O O Hf O O Hf O Hf O O O Hf Hf O O O Hf Hf O O O O Hf O O O Sr O O Sr O O La O O O O Sr La La O Sr La", "tags": "101110011011010001010010011000100001011110010000100011110011111001010101211122122221221112212111211211222111121122221212211221122111221221112221111111111111111111", "positions_angstrom": [[7.932, 2.811, 9.692], [5.072, 6.774, 6.366], [3.663, 2.567, 12.829], [7.318, 5.604, 9.816], [0.573, 8.318, 12.112], [7.881, 7.636, 6.028], [1.552, 8.604, 6.371], [3.68, 6.017, 10.772], [2.896, 5.291, 9.524], [4.148, 9.952, 6.203], [7.925, 9.726, 11.063], [4.612, 7.534, 12.685], [2.979, 3.093, 6.273], [2.428, 1.017, 14.718], [3.766, 5.393, 8.095], [9.77, 1.144, 8.46], [4.413, 2.364, 6.504], [4.232, 7.473, 11.177], [8.202, 1.289, 8.864], [2.888, 3.798, 10.067], [1.189, 4.68, 7.855], [5.832, 3.13, 6.196], [3.235, 8.697, 10.793], [2.469, 7.542, 7.235], [9.342, 5.638, 5.307], [0.616, 7.125, 13.26], [3.117, 10.193, 11.371], [9.357, 4.074, 5.754], [6.7, 7.83, 8.22], [0.802, 9.751, 7.234], [1.496, 6.221, 9.619], [0.252, 5.694, 8.716], [4.373, 0.968, 5.656], [9.897, 6.681, 7.715], [2.63, 5.498, 5.772], [9.385, 10.239, 11.563], [3.447, 0.871, 8.657], [8.362, 4.278, 11.898], [0.537, 9.662, 9.668], [3.941, -0.089, 12.707], [10.213, 5.943, 12.565], [7.42, 2.819, 6.476], [1.883, 1.278, 8.474], [5.022, 6.074, 17.173], [0.444, 3.66, 5.666], [4.423, 2.023, 8.093], [1.805, 4.212, 6.398], [0.62, 0.262, 8.474], [6.849, 10.071, 12.169], [3.784, 10.035, 7.796], [9.432, 7.019, 6.175], [6.34, 7.835, 6.642], [1.598, 0.166, 11.676], [9.785, 4.809, 9.651], [6.98, 7.232, 9.714], [5.102, 5.685, 14.491], [8.34, 2.939, 5.068], [7.462, 1.465, 7.409], [5.571, 7.615, 10.336], [3.796, 0.691, 10.224], [3.678, 1.231, 13.742], [9.401, 4.662, 13.22], [5.421, 7.174, 14.034], [3.541, 6.37, 6.821], [8.438, 3.956, 7.152], [8.059, 8.184, 10.484], [2.795, 9.296, 5.498], [8.361, 4.358, 10.273], [5.598, 9.187, 6.078], [7.55, 0.129, 9.715], [0.24, 7.899, 5.632], [0.365, 9.662, 11.293], [7.66, 2.448, 21.55], [2.643, 8.783, 17.055], [1.223, 5.899, 19.537], [0.01, 3.516, 13.378], [7.659, 9.449, 21.55], [3.821, 0.694, 22.047], [6.961, 2.331, 16.007], [1.156, 5.943, 23.142], [7.704, 0.696, 23.507], [10.188, 5.945, 21.748], [10.187, 2.445, 21.75], [8.254, 1.12, 16.755], [2.451, 4.194, 23.518], [1.156, 2.443, 23.142], [1.117, 8.06, 19.441], [3.068, 0.643, 19.627], [9.782, 0.894, 15.47], [7.703, 4.196, 23.505], [6.41, 2.443, 23.137], [9.582, 0.659, 19.977], [9.073, 4.194, 22.034], [6.322, 2.607, 19.7], [4.757, 5.97, 19.145], [6.475, 9.47, 19.672], [0.01, 0.694, 23.563], [6.422, 4.688, 19.209], [7.813, 2.079, 18.613], [5.264, 0.693, 23.568], [4.859, 2.49, 18.397], [4.954, 9.46, 18.363], [1.156, 9.443, 23.143], [0.009, 4.195, 23.564], [2.41, 5.947, 21.561], [3.87, 4.261, 19.996], [9.844, 2.55, 19.259], [9.793, 8.229, 17.088], [2.896, 2.618, 19.155], [10.186, 9.444, 21.751], [-0.04, 7.625, 14.648], [5.964, 0.727, 20.267], [4.934, 9.444, 21.755], [6.41, 5.943, 23.136], [2.451, 0.697, 23.519], [5.263, 7.693, 23.568], [2.869, 9.184, 19.036], [9.074, 0.694, 22.035], [5.082, 0.997, 14.517], [2.408, 2.448, 21.559], [7.661, 5.948, 21.55], [9.934, 9.277, 18.948], [2.697, 5.942, 18.32], [2.451, 7.696, 23.516], [3.823, 7.694, 22.045], [6.426, 7.3, 19.295], [8.099, 5.962, 19.264], [5.263, 4.194, 23.568], [7.702, 7.695, 23.504], [2.457, 2.439, 17.263], [9.81, 6.346, 16.316], [6.168, 9.796, 14.072], [0.009, 7.693, 23.564], [4.934, 2.444, 21.755], [7.932, 6.009, 17.151], [6.41, 9.443, 23.137], [9.074, 7.694, 22.034], [8.936, 7.702, 19.961], [8.713, 5.068, 14.634], [0.626, -0.011, 17.922], [4.935, 5.943, 21.753], [3.821, 4.193, 22.046], [2.408, 9.45, 21.56], [1.096, 3.7, 19.459], [3.841, 7.666, 19.972], [4.32, 0.794, 16.834], [2.105, 6.593, 13.496], [6.914, 7.765, 13.936], [2.023, 4.403, 12.423], [4.82, 8.394, 15.018], [8.931, 4.186, 19.983], [3.0, 6.628, 16.063], [7.222, -0.359, 15.602], [0.963, 5.309, 15.952], [10.137, 5.872, 18.354], [9.747, 2.679, 17.306], [6.651, 8.098, 16.863], [0.805, 2.833, 15.704], [6.554, 4.48, 16.077], [7.897, 9.848, 18.287], [4.962, 2.877, 10.902], [0.761, 9.712, 15.782]]}, "run_times": ["melt and quench of 2 cells with the learned potential PET-MAD, 64 runs (162 atoms): 2,197 to 5,242 s each on 4 vCPUs (AMD EPYC, Intel Xeon).", "r²SCAN relaxation, 128 runs (162 atoms): 117 to 1,333 s each on 16 vCPUs (AMD EPYC, Intel Xeon).", "HSE06 single point, 4 runs (162 atoms): 443 to 691 s each on 16 vCPUs (AMD EPYC)."]}